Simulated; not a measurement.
{"material": "amorphous SiO₂/largely crystalline HfO₂ with an oxide layer of 50% Cs and 50% Hg", "family": "dipole layers between amorphous silica and largely crystalline hafnia", "design": {"dopant": "Hg", "codopant": "Cs", "share": 50}, "added_cations_1e14_per_cm2": {"Cs": 3.63, "Hg": 3.63}, "method": "Learned potentials made this structure. NEP89 quenched the two films, and PET-MAD relaxed them, and then, with every mass set to 25 u, melted the middle of the stack at 5000 K, held it at 3200 K for 4.5 ps, cooled it to 1400 K in 9 ps and then to 100 K, and relaxed it. r²SCAN at 500 eV (PAW, Γ point, dipole correction) then relaxed it for up to 12 steps, towards 0.12 eV/Å. Atoms tagged 0 stayed where the potentials put them, and those tagged 2 moved as one body. The undoped stacks' and crystalline oxides' values were calculated beforehand in the DFT code, with the same PAW files. A threshold shift is the vacuum step of a blank, which is the same stack with a layer of HfO₂, less this stack's.", "check_against_measurements": "This method missed its check: for six elements, differences between mean shifts were 0.32 V off, where 0.25 was allowed and predicting no change gives 0.44. That supports a large change's direction, and not its size. The other quantities are unchecked. No measured shift was compared for Cs. No measured shift was compared for Hg.", "limits": "There is no silicon channel, gate metal or fixed charge, and the layer was put at the interface by hand. The potentials have no explicit long-range electrostatics. PET-MAD's energies favour large dipoles more than r²SCAN's do, so it probably exaggerates differences between layers. The slab's free faces can set its gap. The melt's height is fixed by an assumed volume for each oxide, which the added thickness mostly repeats.", "note": "This is one small glass. Its step scatters from glass to glass by 0.6 to 1.2 V, depending on the layer, so only the mean of many is a prediction. A state's shares are as the DFT code divides it among the atoms, and another division would give other shares.", "zero_of_the_shifts": "The blank only adds HfO₂ to HfO₂, which should shift nothing, yet its vacuum step lies 0.26 ± 0.05 V from that of the stack with no layer, for an unknown cause. So the zero of these shifts is unsure by about that much, and those from the blank were mostly more negative than the measured ones.", "threshold_shift_of_all_cells_V": {"mean": -1.656, "standard_error": 0.107, "cells": 99, "mean_from_the_stack_with_no_layer": -1.392}, "r2SCAN": {"vacuum_step_hafnia_less_silica_eV": 1.164, "slab_gap_eV": 1.559, "highest_filled_state_shares": {"O": 0.91, "Si": 0.0, "Hf": 0.05, "Hg": 0.0, "Cs": 0.03}, "lowest_empty_state_shares": {"O": 0.51, "Si": 0.02, "Hf": 0.01, "Hg": 0.44, "Cs": 0.01}, "threshold_shift_V": -2.782, "largest_force_left_eV_per_angstrom": 0.069, "dopants": {"Cs": {"effective_coordination_number": 4.94, "oxygen_bond_angstrom": 3.007, "share_of_its_oxygens_on_Si": 0.55, "share_of_its_oxygens_on_Hf": 0.45}, "Hg": {"effective_coordination_number": 2.15, "oxygen_bond_angstrom": 2.021, "share_of_its_oxygens_on_Si": 0.43, "share_of_its_oxygens_on_Hf": 0.43}}, "Si_O_Si_bridges": 46, "oxygens_on_one_Si": 4, "O_O_bonds": 0}, "structure_from_the_learned_potentials": {"cell_angstrom": [10.5, 10.5, 30.0], "elements": "O O O O Si O Si O O O O O Si O O Si Si Si O Si Si O O O Si O Si O O Si O O O Si O O O O O Si Si O O Si O O O O O Si Si O O O O O O Si Si O Si O O O Si Si O O Si O O Si O O Hf Hf O O O O O O O O O Hf Hf O Hf O Hf Hf Hf Hf O O Hf O Hf O O O O O O O O Hf Hf O Hf Hf Hf O O O Hf O O O O O O Hf O Hf O O O O O O Hf Hf O O O Hf O O O O Hf Hf Hg Cs Cs O O Hg Hg O Hg O O Cs Cs O", "tags": "10110000110111101011100100001110110111110001000101110100000011100101001011211212112221121211122221221211121222221122222121121111121221211112221211111111111111", "positions_angstrom": [[1.208, 0.72, 9.963], [8.443, 6.073, 7.9], [5.002, 5.285, 10.124], [0.677, 0.36, 14.904], [9.724, 2.888, 8.382], [2.887, 0.908, 8.086], [4.263, 3.494, 7.054], [10.034, 6.24, 5.89], [0.743, 8.829, 10.276], [2.507, 1.525, 13.409], [4.219, 4.968, 6.387], [9.765, 6.575, 10.283], [2.802, 0.832, 9.709], [2.395, 5.078, 10.149], [0.636, 2.474, 11.726], [7.697, 0.242, 5.911], [2.232, 2.453, 12.123], [8.454, 5.959, 6.267], [6.506, 9.884, 9.747], [2.396, 5.377, 11.765], [5.065, 6.46, 11.28], [3.634, 6.554, 8.249], [2.22, 6.694, 6.085], [9.781, 0.156, 11.564], [1.938, 1.7, 7.0], [7.77, 4.581, 5.677], [6.352, 8.117, 6.171], [4.83, 7.526, 6.027], [7.789, 4.955, 10.359], [5.183, 9.484, 10.612], [7.024, 3.803, 12.746], [3.028, 2.708, 6.298], [8.903, 8.892, 9.115], [8.945, 5.526, 9.362], [8.655, 2.882, 7.194], [9.366, 1.94, 9.673], [3.13, 9.753, 14.752], [3.684, 6.291, 12.147], [3.147, 1.993, 10.842], [10.453, 1.38, 10.742], [7.491, 9.409, 8.554], [9.236, 10.458, 5.468], [0.541, 7.594, 7.985], [0.242, 9.344, 11.752], [6.641, 9.567, 5.439], [3.904, 3.24, 8.646], [10.012, 4.357, 9.016], [5.445, 10.136, 12.05], [6.643, 8.289, 7.754], [3.699, 5.07, 9.192], [7.523, 5.085, 12.038], [1.515, 9.727, 12.65], [7.672, 0.173, 7.546], [5.002, 7.892, 10.574], [0.144, 10.117, 7.753], [0.609, 8.67, 5.584], [5.844, 3.1, 6.883], [0.024, 8.908, 8.833], [0.727, 7.261, 6.385], [7.322, 1.73, 5.359], [10.026, 6.602, 11.885], [2.588, 3.972, 12.556], [1.032, 6.081, 12.229], [1.306, 0.767, 5.828], [0.179, 10.134, 6.122], [1.994, 0.055, 13.994], [0.671, 2.4, 7.801], [8.928, 5.711, 12.634], [3.73, 6.478, 6.651], [7.495, 7.1, 5.625], [3.818, 10.123, 10.009], [7.357, 3.101, 6.266], [2.338, 1.875, 20.716], [4.021, 1.916, 17.098], [7.453, 7.14, 24.213], [3.808, 8.888, 19.458], [0.003, 0.423, 18.838], [8.6, 1.891, 24.64], [9.301, 8.888, 17.154], [8.927, 3.642, 22.828], [2.354, 8.916, 20.891], [5.085, 5.398, 20.963], [3.35, 5.387, 24.638], [0.953, 3.638, 22.635], [0.914, 8.89, 24.593], [6.399, 7.072, 20.493], [1.279, 0.161, 20.501], [8.602, 8.889, 24.641], [6.367, 3.678, 20.496], [6.201, 3.643, 22.628], [3.82, 1.944, 19.157], [9.044, 5.355, 19.437], [3.756, 5.431, 18.905], [7.453, 3.641, 24.214], [3.356, 8.894, 24.637], [6.16, 8.892, 24.582], [4.792, 8.893, 23.107], [2.302, 5.416, 20.532], [10.044, 8.891, 23.118], [3.355, 1.891, 24.637], [3.586, 5.433, 17.03], [3.672, 3.641, 22.82], [5.071, 8.878, 21.031], [2.563, 3.543, 18.871], [9.917, 8.13, 12.426], [3.676, 7.141, 22.828], [10.328, 7.026, 19.028], [4.792, 1.893, 23.107], [7.456, 0.14, 24.214], [0.911, 1.892, 24.595], [10.044, 1.892, 23.12], [2.206, 3.639, 24.217], [6.498, 0.132, 20.499], [5.175, 0.004, 19.002], [8.925, 7.144, 22.822], [6.155, 5.392, 24.585], [2.206, 7.141, 24.218], [6.202, 7.139, 22.626], [0.954, 7.144, 22.634], [10.31, 5.367, 21.009], [3.675, 0.144, 22.821], [7.997, 0.19, 19.007], [10.322, 3.654, 19.007], [2.21, 0.14, 24.219], [2.547, 7.365, 18.888], [9.012, 8.749, 19.233], [7.565, 1.929, 20.822], [2.658, 0.053, 18.922], [5.06, 1.888, 20.892], [0.908, 5.395, 24.586], [5.557, 8.794, 15.808], [8.598, 5.394, 24.637], [4.789, 5.39, 23.109], [1.241, 7.149, 20.472], [6.16, 1.894, 24.581], [7.606, 5.362, 20.822], [5.063, 7.208, 19.002], [8.998, 1.962, 19.44], [10.306, 8.97, 20.833], [8.928, 0.141, 22.828], [0.954, 0.14, 22.638], [6.203, 0.14, 22.628], [1.267, 3.647, 20.456], [10.04, 5.394, 23.113], [4.671, 0.16, 16.451], [6.301, 2.28, 10.524], [1.705, 7.383, 16.081], [7.843, 7.021, 18.914], [10.294, 1.853, 20.981], [0.44, 0.263, 16.88], [7.477, 8.841, 16.448], [6.403, 6.328, 12.142], [5.405, 9.308, 13.837], [7.541, 8.833, 20.662], [7.848, 3.645, 18.918], [6.037, 4.153, 15.979], [1.847, 3.469, 15.998], [5.086, 3.709, 18.967]]}, "structure_after_r2SCAN": {"cell_angstrom": [10.5, 10.5, 30.0], "elements": "O O O O Si O Si O O O O O Si O O Si Si Si O Si Si O O O Si O Si O O Si O O O Si O O O O O Si Si O O Si O O O O O Si Si O O O O O O Si Si O Si O O O Si Si O O Si O O Si O O Hf Hf O O O O O O O O O Hf Hf O Hf O Hf Hf Hf Hf O O Hf O Hf O O O O O O O O Hf Hf O Hf Hf Hf O O O Hf O O O O O O Hf O Hf O O O O O O Hf Hf O O O Hf O O O O Hf Hf Hg Cs Cs O O Hg Hg O Hg O O Cs Cs O", "tags": "10110000110111101011100100001110110111110001000101110100000011100101001011211212112221121211122221221211121222221122222121121111121221211112221211111111111111", "positions_angstrom": [[1.214, 0.706, 9.94], [8.443, 6.073, 7.9], [5.014, 5.286, 10.112], [0.802, 0.254, 14.868], [9.724, 2.888, 8.382], [2.887, 0.908, 8.086], [4.263, 3.494, 7.054], [10.034, 6.24, 5.89], [0.757, 8.824, 10.257], [2.584, 1.51, 13.388], [4.219, 4.968, 6.387], [9.78, 6.584, 10.273], [2.811, 0.802, 9.712], [2.402, 5.069, 10.132], [0.679, 2.467, 11.705], [7.697, 0.242, 5.911], [2.274, 2.433, 12.123], [8.454, 5.959, 6.267], [6.518, 9.882, 9.75], [2.415, 5.357, 11.753], [5.079, 6.447, 11.286], [3.634, 6.554, 8.249], [2.22, 6.694, 6.085], [9.814, 0.144, 11.561], [1.938, 1.7, 7.0], [7.77, 4.581, 5.677], [6.352, 8.117, 6.171], [4.83, 7.526, 6.027], [7.795, 4.969, 10.342], [5.191, 9.479, 10.621], [7.123, 3.738, 12.692], [3.028, 2.708, 6.298], [8.903, 8.884, 9.098], [8.957, 5.534, 9.364], [8.655, 2.882, 7.194], [9.384, 1.94, 9.673], [3.29, 9.717, 14.656], [3.687, 6.294, 12.122], [3.167, 1.965, 10.821], [10.477, 1.374, 10.742], [7.491, 9.409, 8.554], [9.236, 10.458, 5.468], [0.541, 7.594, 7.985], [0.305, 9.349, 11.751], [6.641, 9.567, 5.439], [3.904, 3.24, 8.646], [10.012, 4.357, 9.016], [5.4, 10.153, 12.046], [6.643, 8.289, 7.754], [3.708, 5.068, 9.192], [7.554, 5.063, 12.026], [1.613, 9.744, 12.574], [7.672, 0.173, 7.546], [5.062, 7.882, 10.587], [0.144, 10.117, 7.753], [0.609, 8.67, 5.584], [5.844, 3.1, 6.883], [0.024, 8.908, 8.833], [0.727, 7.261, 6.385], [7.322, 1.73, 5.359], [10.054, 6.602, 11.878], [2.649, 3.954, 12.521], [1.039, 6.033, 12.205], [1.306, 0.767, 5.828], [0.179, 10.134, 6.122], [2.121, 0.013, 13.961], [0.671, 2.4, 7.801], [8.937, 5.731, 12.618], [3.73, 6.478, 6.651], [7.495, 7.1, 5.625], [3.832, 10.084, 9.964], [7.357, 3.101, 6.266], [2.697, 1.845, 20.721], [4.257, 1.902, 17.094], [7.82, 7.121, 24.207], [4.157, 8.867, 19.474], [0.344, 0.392, 18.821], [8.968, 1.871, 24.635], [9.57, 8.843, 17.13], [9.294, 3.622, 22.822], [2.719, 8.895, 20.904], [5.438, 5.379, 20.925], [3.718, 5.367, 24.632], [1.32, 3.618, 22.629], [1.281, 8.87, 24.587], [6.757, 7.058, 20.486], [1.63, 0.13, 20.507], [8.97, 8.869, 24.635], [6.727, 3.657, 20.492], [6.569, 3.623, 22.622], [4.151, 1.919, 19.203], [9.389, 5.338, 19.434], [4.101, 5.413, 18.962], [7.821, 3.621, 24.208], [3.724, 8.874, 24.631], [6.528, 8.872, 24.576], [5.16, 8.873, 23.102], [2.65, 5.398, 20.545], [10.412, 8.871, 23.113], [3.723, 1.871, 24.631], [3.908, 5.407, 17.07], [4.04, 3.621, 22.814], [5.447, 8.867, 21.015], [2.913, 3.528, 18.903], [9.988, 8.127, 12.418], [4.044, 7.122, 22.822], [10.681, 7.008, 19.013], [5.16, 1.873, 23.101], [7.823, 0.12, 24.208], [1.279, 1.872, 24.59], [10.411, 1.872, 23.114], [2.573, 3.62, 24.212], [6.852, 0.114, 20.491], [5.521, -0.007, 18.98], [9.293, 7.124, 22.817], [6.523, 5.372, 24.579], [2.573, 7.121, 24.212], [6.57, 7.12, 22.62], [1.322, 7.124, 22.628], [10.669, 5.344, 20.992], [4.043, 0.124, 22.815], [8.335, 0.177, 18.988], [10.675, 3.636, 18.983], [2.578, 0.12, 24.213], [2.9, 7.34, 18.907], [9.355, 8.727, 19.232], [7.927, 1.913, 20.818], [2.993, 0.02, 18.918], [5.423, 1.857, 20.882], [1.276, 5.375, 24.58], [5.814, 8.852, 15.815], [8.966, 5.374, 24.631], [5.157, 5.37, 23.104], [1.585, 7.133, 20.48], [6.527, 1.874, 24.575], [7.962, 5.341, 20.815], [5.417, 7.2, 18.992], [9.342, 1.943, 19.44], [10.67, 8.958, 20.81], [9.296, 0.121, 22.822], [1.322, 0.12, 22.632], [6.571, 0.12, 22.622], [1.601, 3.626, 20.467], [10.407, 5.374, 23.107], [4.973, 0.176, 16.5], [6.295, 2.25, 10.571], [1.987, 7.362, 16.221], [8.186, 7.001, 18.901], [10.658, 1.835, 20.959], [0.696, 0.236, 16.862], [7.737, 8.856, 16.465], [6.405, 6.267, 12.151], [5.533, 9.355, 13.861], [7.911, 8.817, 20.651], [8.19, 3.625, 18.904], [6.27, 4.045, 16.14], [2.048, 3.504, 16.194], [5.431, 3.662, 18.964]]}, "run_times": ["melt and quench of 2 cells with the learned potential PET-MAD, 64 runs (158 atoms): 2,548 to 8,130 s each on 4 vCPUs (AMD EPYC, Intel Xeon).", "r²SCAN relaxation, 119 runs (158 atoms): 164 to 1,508 s each on 16 vCPUs (AMD EPYC, Intel Xeon).", "HSE06 single point, 3 runs (158 atoms): 474 to 675 s each on 16 vCPUs (AMD EPYC)."]}